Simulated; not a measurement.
{"material": "amorphous Mg₀.₅Ti₀.₅O₁.₂₉N₀.₁₄ on SiGe₃", "family": "amorphous insulators on silicon, germanium and other cubic channels", "design": {"channel": "SiGe3", "host": "Mg", "guest": "Ti", "share": 0.5, "nitrogen": 0.1}, "what": "one cell of amorphous Mg₀.₅Ti₀.₅O₁.₂₉N₀.₁₄", "formula": "Mg23Ti23N6O60", "method": "Quenched from the melt with the learned potential PET-MAD, which also gave the vibrations, and relaxed with its cell in r²SCAN (our DFT code). The gap with vibrations is from one snapshot, so its difference from the gap at rest is noisy. A gap is at Γ. It passes over one filled level for every 20 anions, and up to as many empty ones that are spread over fewer than ten atoms. The optical permittivity is from r²SCAN in VASP.", "check_against_measurements": {"summary": "This method failed its check, against internal photoemission from one group on 12 channels and photoemission from seven groups on silicon. Between channels, a change in the insulator's conduction edge over the channel's valence edge was 0.68 eV off (root mean square), where 0.5 was allowed and predicting no change gives 0.70. A change of insulator was 0.69 eV off for electrons, against 0.64, and 0.87 for holes, against 0.92. Without silica, both were about twice as far off as predicting no change. Against internal photoemission, the conduction edges of insulators other than silica lay 0.5 eV too low on silicon, on average, and 0.5 eV too high on germanium. Barriers for holes were 0.7 eV too high on average, and Al₂O₃'s and HfO₂'s on silicon 0.9 to 2.3 eV too high. Nine of the alloy channels weren't compared, SiGe among them. The channel's gap, which the barrier for electrons subtracts, is unchecked, as are the density, the permittivity and the bonds.", "properties": {}}, "caveats": ["By our own rule, a cell is partly crystallised if its cations' strongest Bragg peak is over half a perfect crystal's. Glassy ones have 0.15 to 0.4 of it, and some lie between.", "The hybrid's gaps of these glasses can miss those of real films by about 2 eV either way. Silica's is 9.9 eV against a measured 8.9 (Afanas'ev and Stesmans, 2000)."], "quench_ps": 14.4, "partly_crystallised": false, "density_g_cm3": 3.388, "optical_permittivity_zz": 4.176, "gap_ev": {"r2scan": 3.38, "hse06": 4.292, "dielectric_dependent_pbe0": 4.96, "dielectric_dependent_pbe0_with_vibrations": 4.882}, "cations": {"Mg": {"anions_around": 5.087, "median_bond_angstrom": 2.072}, "Ti": {"anions_around": 5.174, "median_bond_angstrom": 1.907}}, "largest_force_left_ev_angstrom": 0.03, "structure_from_learned_potential": {"lattice_angstrom": [[10.982, 0.0, 0.0], [0.0, 10.982, 0.0], [0.0, 0.0, 10.982]], "sites_fractional": [["Mg", 0.0016, 0.8334, 0.9887], ["O", 0.6465, 0.7564, 0.4647], ["Ti", 0.0048, 0.6092, 0.3091], ["O", 0.7115, 0.152, 0.2225], ["Ti", 0.6913, 0.6224, 0.3811], ["Mg", 0.8375, 0.0379, 0.8152], ["Mg", 0.6572, 0.3291, 0.1959], ["O", 0.8794, 0.1731, 0.4286], ["O", 0.8482, 0.7057, 0.6733], ["N", 0.0094, 0.6963, 0.8553], ["O", 0.1198, 0.1158, 0.5584], ["Mg", 0.2987, 0.1397, 0.1155], ["Ti", 0.972, 0.5309, 0.8966], ["O", 0.1881, 0.7456, 0.6791], ["O", 0.9692, 0.2416, 0.2007], ["O", 0.9421, 0.9544, 0.1381], ["O", 0.5544, 0.7741, 0.7094], ["Ti", 0.1961, 0.0649, 0.418], ["O", 0.3574, 0.657, 0.4897], ["Mg", 0.6395, 0.9465, 0.4459], ["O", 0.7571, 0.9304, 0.5991], ["O", 0.7483, 0.2897, 0.0254], ["Mg", 0.5127, 0.17, 0.8785], ["Mg", 0.1611, 0.4666, 0.479], ["O", 0.5138, 0.2965, 0.3101], ["O", 0.8425, 0.7573, 0.0397], ["O", 0.2888, 0.4449, 0.848], ["O", 0.376, 0.5465, 0.1062], ["O", 0.8843, 0.3689, 0.5656], ["O", 0.4884, 0.1561, 0.0757], ["Ti", 0.0912, 0.0725, 0.8751], ["Ti", 0.3675, 0.2853, 0.3872], ["O", 0.3437, 0.1527, 0.4983], ["O", 0.3165, 0.7321, 0.9278], ["O", 0.9729, 0.7628, 0.2628], ["Mg", 0.5197, 0.6487, 0.5805], ["Mg", 0.249, 0.1891, 0.6543], ["Ti", 0.3773, 0.8881, 0.2865], ["Ti", 0.6038, 0.9302, 0.7127], ["O", 0.8986, 0.1579, 0.6878], ["N", 0.7992, 0.552, 0.9198], ["O", 0.9942, 0.4705, 0.7488], ["Ti", 0.8276, 0.8513, 0.1963], ["Mg", 0.1611, 0.3465, 0.9221], ["O", 0.1108, 0.6386, 0.4553], ["O", 0.8577, 0.6396, 0.4272], ["Mg", 0.024, 0.3037, 0.6759], ["Mg", 0.468, 0.6819, 0.8389], ["Ti", 0.786, 0.6, 0.0916], ["Ti", 0.8855, 0.3329, 0.4028], ["O", 0.1586, 0.5947, 0.2287], ["Mg", 0.5317, 0.6345, 0.1451], ["N", 0.4419, 0.3738, 0.5261], ["O", 0.7297, 0.8963, 0.8523], ["Ti", 0.5972, 0.8813, 0.9752], ["Mg", 0.3819, 0.4007, 0.0078], ["Mg", 0.1419, 0.3347, 0.2305], ["O", 0.6704, 0.1363, 0.7693], ["Mg", 0.8936, 0.0852, 0.2756], ["O", 0.7364, 0.3824, 0.7624], ["O", 0.2421, 0.1864, 0.2959], ["O", 0.0526, 0.0222, 0.3501], ["O", 0.5114, 0.9759, 0.8562], ["O", 0.9424, 0.1189, 0.9524], ["O", 0.2431, 0.3039, 0.0727], ["O", 0.4589, 0.9098, 0.079], ["O", 0.647, 0.4911, 0.094], ["O", 0.7934, 0.9219, 0.344], ["N", 0.2624, 0.8934, 0.4183], ["O", 0.5332, 0.0007, 0.5842], ["O", 0.7036, 0.6962, 0.22], ["O", 0.7464, 0.4027, 0.3389], ["O", 0.2676, 0.9683, 0.1865], ["O", 0.9917, 0.367, 0.9741], ["Ti", 0.5858, 0.0637, 0.176], ["O", 0.3928, 0.7339, 0.2375], ["Ti", 0.2305, 0.6334, 0.0855], ["Ti", 0.589, 0.3941, 0.4539], ["Ti", 0.2976, 0.8887, 0.0172], ["O", 0.5177, 0.986, 0.3143], ["O", 0.1369, 0.5487, 0.9823], ["Ti", 0.8344, 0.7945, 0.5309], ["Ti", 0.7542, 0.2438, 0.671], ["O", 0.9846, 0.8606, 0.55], ["O", 0.5834, 0.7165, 0.9746], ["O", 0.0277, 0.4215, 0.3641], ["O", 0.1341, 0.215, 0.7958], ["O", 0.5293, 0.3593, 0.9162], ["O", 0.2092, 0.3745, 0.6225], ["O", 0.6618, 0.5283, 0.5413], ["Mg", 0.4978, 0.1739, 0.5904], ["Mg", 0.2085, 0.625, 0.8221], ["O", 0.6538, 0.2507, 0.5374], ["O", 0.5448, 0.544, 0.336], ["Ti", 0.3652, 0.4057, 0.7003], ["N", 0.0112, 0.938, 0.8087], ["Mg", 0.9538, 0.0499, 0.5393], ["O", 0.6893, 0.9433, 0.1039], ["Mg", 0.7979, 0.7297, 0.8556], ["Mg", 0.8215, 0.5162, 0.6501], ["Ti", 0.9103, 0.2502, 0.0487], ["Mg", 0.0974, 0.8949, 0.2317], ["N", 0.2326, 0.0278, 0.9559], ["O", 0.9121, 0.5409, 0.1737], ["O", 0.1566, 0.7981, 0.0812], ["O", 0.2727, 0.4184, 0.3467], ["Mg", 0.3629, 0.572, 0.321], ["Ti", 0.2256, 0.748, 0.5109], ["O", 0.4394, 0.556, 0.7152], ["Ti", 0.0248, 0.7944, 0.7199], ["Ti", 0.6843, 0.4097, 0.9284], ["O", 0.407, 0.237, 0.7362]]}, "structure_after_r2scan": {"lattice_angstrom": [[10.918, -0.019, -0.01], [-0.019, 11.029, 0.033], [-0.01, 0.033, 11.005]], "sites_fractional": [["Mg", 0.0017, 0.8334, 0.9882], ["O", 0.6451, 0.7584, 0.4641], ["Ti", 0.0054, 0.6111, 0.3082], ["O", 0.7139, 0.1551, 0.2236], ["Ti", 0.6896, 0.6257, 0.381], ["Mg", 0.8365, 0.0383, 0.8125], ["Mg", 0.6578, 0.3303, 0.1979], ["O", 0.8854, 0.1751, 0.429], ["O", 0.8459, 0.7035, 0.678], ["N", 0.0122, 0.6962, 0.8572], ["O", 0.124, 0.1024, 0.5622], ["Mg", 0.3008, 0.1383, 0.1165], ["Ti", 0.9718, 0.5316, 0.8985], ["O", 0.189, 0.7438, 0.6793], ["O", 0.975, 0.2371, 0.1943], ["O", 0.9451, 0.9547, 0.136], ["O", 0.5529, 0.7739, 0.7071], ["Ti", 0.1989, 0.0607, 0.4197], ["O", 0.3543, 0.6532, 0.4886], ["Mg", 0.641, 0.9467, 0.4451], ["O", 0.7589, 0.9298, 0.5974], ["O", 0.7471, 0.2897, 0.0268], ["Mg", 0.5139, 0.1704, 0.8783], ["Mg", 0.1606, 0.4657, 0.4764], ["O", 0.514, 0.2982, 0.3131], ["O", 0.8418, 0.759, 0.0391], ["O", 0.2855, 0.4442, 0.8458], ["O", 0.3761, 0.5463, 0.1064], ["O", 0.8836, 0.3708, 0.5692], ["O", 0.4904, 0.153, 0.0762], ["Ti", 0.0901, 0.0716, 0.8725], ["Ti", 0.3662, 0.2853, 0.3877], ["O", 0.3453, 0.1536, 0.4993], ["O", 0.3163, 0.7314, 0.9289], ["O", 0.972, 0.7638, 0.2628], ["Mg", 0.517, 0.6477, 0.5801], ["Mg", 0.248, 0.1892, 0.6527], ["Ti", 0.3792, 0.8861, 0.2862], ["Ti", 0.6037, 0.9293, 0.7113], ["O", 0.8995, 0.159, 0.687], ["N", 0.7991, 0.5528, 0.9216], ["O", 0.9936, 0.4733, 0.7507], ["Ti", 0.8278, 0.8538, 0.1943], ["Mg", 0.1614, 0.3424, 0.9213], ["O", 0.1076, 0.6368, 0.4569], ["O", 0.8566, 0.6419, 0.4293], ["Mg", 0.0232, 0.3084, 0.6796], ["Mg", 0.4674, 0.6837, 0.838], ["Ti", 0.7856, 0.6018, 0.0926], ["Ti", 0.8844, 0.3349, 0.4078], ["O", 0.1604, 0.5998, 0.232], ["Mg", 0.5316, 0.6369, 0.1434], ["N", 0.4398, 0.3778, 0.5264], ["O", 0.7293, 0.8971, 0.8488], ["Ti", 0.596, 0.8839, 0.973], ["Mg", 0.38, 0.4029, 0.0065], ["Mg", 0.1419, 0.3288, 0.2294], ["O", 0.6707, 0.1372, 0.7708], ["Mg", 0.8962, 0.0866, 0.2759], ["O", 0.7368, 0.3828, 0.7657], ["O", 0.2442, 0.1844, 0.2963], ["O", 0.0545, 0.0203, 0.3508], ["O", 0.5105, 0.9762, 0.8539], ["O", 0.942, 0.1187, 0.9492], ["O", 0.2444, 0.3008, 0.0712], ["O", 0.4585, 0.9068, 0.0761], ["O", 0.6464, 0.492, 0.0949], ["O", 0.7916, 0.9285, 0.3377], ["N", 0.2655, 0.8902, 0.4188], ["O", 0.5357, 0.003, 0.5831], ["O", 0.703, 0.6988, 0.22], ["O", 0.7463, 0.4036, 0.34], ["O", 0.2687, 0.9665, 0.1869], ["O", 0.9922, 0.3651, 0.971], ["Ti", 0.59, 0.064, 0.176], ["O", 0.3943, 0.7333, 0.2359], ["Ti", 0.2313, 0.6348, 0.0859], ["Ti", 0.588, 0.3972, 0.455], ["Ti", 0.2959, 0.888, 0.0176], ["O", 0.5193, 0.9845, 0.3127], ["O", 0.1374, 0.5481, 0.986], ["Ti", 0.8341, 0.7901, 0.5355], ["Ti", 0.7547, 0.2459, 0.6731], ["O", 0.985, 0.8564, 0.5513], ["O", 0.5862, 0.7181, 0.9707], ["O", 0.0257, 0.4206, 0.3622], ["O", 0.1333, 0.2144, 0.7946], ["O", 0.5278, 0.3584, 0.9179], ["O", 0.2059, 0.3723, 0.62], ["O", 0.6605, 0.5302, 0.5421], ["Mg", 0.4988, 0.1743, 0.5921], ["Mg", 0.2075, 0.6235, 0.8232], ["O", 0.6535, 0.2544, 0.5403], ["O", 0.5438, 0.5461, 0.3362], ["Ti", 0.3645, 0.4061, 0.6982], ["N", 0.0108, 0.9368, 0.8074], ["Mg", 0.9541, 0.0473, 0.5402], ["O", 0.6909, 0.9477, 0.099], ["Mg", 0.7913, 0.7297, 0.8579], ["Mg", 0.8196, 0.5159, 0.6532], ["Ti", 0.9103, 0.2485, 0.046], ["Mg", 0.0973, 0.8955, 0.231], ["N", 0.2308, 0.0272, 0.9562], ["O", 0.9136, 0.5427, 0.1721], ["O", 0.1559, 0.798, 0.082], ["O", 0.2709, 0.4171, 0.3445], ["Mg", 0.3604, 0.5721, 0.3191], ["Ti", 0.2239, 0.7453, 0.5116], ["O", 0.4386, 0.5563, 0.7167], ["Ti", 0.0252, 0.793, 0.7212], ["Ti", 0.6833, 0.4105, 0.9314], ["O", 0.4065, 0.2381, 0.7359]]}, "run_times": ["r²SCAN and HSE06 on the channel's crystal in our DFT code (8 atoms): 227 s on 16 vCPUs (AMD EPYC).", "melt, quench and vibrations of the glass with PET-MAD, 6 runs (112 atoms): 2,342 to 2,683 s each on 4 vCPUs (AMD EPYC).", "r²SCAN relaxation of the glass in our DFT code, 6 runs (112 atoms): 168 to 383 s each on 16 vCPUs (AMD EPYC, Intel Xeon).", "levels of the glass in our DFT code, once with HSE06 and twice with dielectric-dependent PBE0, 6 runs (112 atoms): 329 to 801 s each on 16 vCPUs (AMD EPYC, Intel Xeon).", "melt and quench of the insulator on the channel with PET-MAD, 10 runs (244 atoms): 543 to 1,550 s each on 16 vCPUs (AMD EPYC, Intel Xeon).", "r²SCAN relaxation of the stack in our DFT code, 10 runs (244 atoms): 250 to 735 s each on 16 vCPUs (AMD EPYC, Intel Xeon)."]}